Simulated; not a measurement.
{"formula": "Li2MoO3(TeO3)", "space_group": "P2_1/c", "property": "relaxed structure and ground state", "method": {"name": "MS2", "program": "VASP 6.6.1", "in_general": "The crystal is relaxed with density functional theory in VASP, a plane-wave PAW code, using MS2, a meta-GGA functional, with spin. DFT starts from a learned potential's guess (PET-MAD or PET-OMat) where that lies near the starting structure, and from the starting structure too where the guess goes far. A few collinear magnetic orders are tried wherever a moment survives, and the relaxation keeps the starting symmetry unless such an order lowers it. All this is at 0 K, for perfectly ordered crystals, without zero-point energy, spin–orbit coupling, a Hubbard U or long-range dispersion forces. VASP gives the energies, forces and stresses, and our own optimiser moves the atoms and the cell, with the stress corrected for the finite cutoff. In our tests, runs on one structure settled in states up to 0.17 eV per atom apart, and volumes were up to 8% too small."}, "values": {"volume_Å3_per_atom": 12.07, "density_g_per_cm3": 4.59, "formation_energy_eV_per_atom": -1.852, "band_gap_eV": 3.13, "least_direct_gap_eV": 3.21, "magnetic_order": "none"}, "structure": {"cell": {"a": 5.351, "b": 13.024, "c": 8.425, "beta": 124.7}, "sites": [["Li", "4e", 0.0359, 0.0679, 0.2353], ["Li", "4e", 0.2629, 0.1467, 0.0193], ["Mo", "4e", 0.4736, 0.0909, 0.7549], ["Te", "4e", 0.1823, 0.7074, 0.9327], ["O", "4e", 0.1577, 0.057, 0.7627], ["O", "4e", 0.1899, 0.6926, 0.7051], ["O", "4e", 0.2238, 0.2505, 0.6939], ["O", "4e", 0.3039, 0.0204, 0.1613], ["O", "4e", 0.3154, 0.0934, 0.5079], ["O", "4e", 0.3316, 0.6548, 0.4627]], "relaxed_in": "MS2", "starting_structure": "a measured one from the Crystallography Open Database", "before_relaxation": {"space_group": "P2_1/c", "cell": {"a": 5.383, "b": 13.003, "c": 8.454, "beta": 124.62}, "sites": [["Li", "4e", 0.0323, 0.07, 0.2329], ["Li", "4e", 0.2581, 0.1476, 0.0164], ["Mo", "4e", 0.4702, 0.0897, 0.7528], ["Te", "4e", 0.1861, 0.7078, 0.9346], ["O", "4e", 0.1642, 0.0534, 0.7641], ["O", "4e", 0.1935, 0.6919, 0.7115], ["O", "4e", 0.2164, 0.2489, 0.6916], ["O", "4e", 0.3038, 0.0197, 0.1633], ["O", "4e", 0.3102, 0.0909, 0.5079], ["O", "4e", 0.3346, 0.6559, 0.4671]]}}, "measured": ["Measured at 293 K: a = 5.383 Å, b = 13.003 Å, c = 8.454 Å and β = 124.62° (Nguyen and Halasyamani, Inorganic Chemistry, 2012; COD 4330275). The relaxed volume is 0.9% smaller. In the measured cell, the relaxed fractional coordinates put every atom within 0.06 Å of its measured place."], "notes_on_the_results": {"notes": ["Relaxed Li₂MoO₃(TeO₃): space group P2_1/c, 40 atoms in the primitive cell, 12.07 Å³ per atom, 4.59 g/cm³", "Neighbours: Li1 has 5 O (4 at 1.93 to 2.05 and 1 at 2.67 Å) [1 more O at 2.98 Å]. Li2 has 5 O at 1.97 to 2.23 Å. Mo has 6 O (3 at 1.74 to 1.78 and 3 at 2.10 to 2.36 Å) [MoO₆ octahedron, uneven bonds, angles 75 to 105°]. Te has 3 O (1 at 1.88, 1 at 1.92 and 1 at 1.95 Å) [TeO₃ trigonal pyramid]. O1 has 1 Mo at 1.78 Å and 2 Li at 1.93 and 2.23 Å. O2 has 1 Te at 1.95 Å, 1 Mo at 2.10 Å and 1 Li at 2.14 Å. O3 has 1 Te at 1.88 Å, 2 Li at 2.09 and 2.67 Å and 1 Mo at 2.36 Å. O4 has 1 Mo at 1.75 Å and 2 Li at 1.96 and 1.97 Å. O5 has 1 Mo at 1.74 Å and 1 Li at 1.93 Å. O6 has 1 Te at 1.92 Å, 2 Li at 2.05 and 2.09 Å and 1 Mo at 2.15 Å. The shortest Li–Li distance is 2.89 Å and Li–Mo 3.10 Å.", "Formation energy: −1.852 eV per atom, from bcc Li (space group Im-3m), bcc Mo (space group Im-3m), trigonal Te (space group P3_121) and O₂ molecules.", "Magnetism: no moments survive from a start with parallel spins.", "Band gap (MS2): 3.13 eV, indirect, from Γ to a point near k = (0.05, 0.11, −0.49). The least direct gap is 3.21 eV, at Γ. Here k is in the reciprocal axes of the conventional cell."]}, "run_times": {"this_calculation": ["The learned potential PET-MAD, first guess at the structure, which DFT may not use (40 atoms): 56 s on 4 vCPUs (AMD EPYC).", "VASP, MS2 single point, 2 runs (40 atoms): 8.3 min (12 k-points, spin-polarised, light settings) and 11 min (48 k-points) on 16 vCPUs (AMD EPYC).", "The learned potential PET-OMat, finite-difference Hessian to precondition DFT's relaxation (40 atoms): 15 s on 4 vCPUs (Intel Xeon).", "VASP, MS2 relaxation (40 atoms, 12 k-points, 4 steps): 16 min on 16 vCPUs (AMD EPYC).", "VASP, MS2 single point with band energies (40 atoms, 20 k-points, bands at 108 k-points): 48 min on 16 vCPUs (AMD EPYC).", "Together these used 23 vCPU-hours."]}}